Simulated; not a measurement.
{"formula": "K3Mn2GeCl9", "space_group": "P-3m1", "property": "effective masses", "method": {"name": "r²SCAN+U+rVV10 without spin–orbit coupling or phonons, as the bare bands' conductivity masses, averaged over each edge's carriers at 300 K", "program": "The DFT code and BoltzTraP2 26.3.1", "known_error": "We have no test on magnets, whose masses depend strongly on the functional and the U."}, "notes": ["A carrier's mass is the harmonic mean over directions.", "The distance to the next band is the least at one k-point, among the states within 0.1 eV of the edge.", "The moments are held in their order, which a real crystal may have lost at 300 K. Another order, even of nearly the same energy, can halve or double a heavy mass.", "These masses can depend strongly on the U, and with the same U two codes differed by a quarter in one of our tests. Real carriers in such a crystal may hop as small polarons, which are left out.", "The remaining notes are on the crystal's structure and ground state.", "In our tests on five chlorides and bromides, the gap in r²SCAN with a U was up to 1.5 eV too narrow.", "r²SCAN+U+rVV10 can choose the wrong magnetic order, or give one to a crystal that really has none."], "values": {"electron_mass_mₑ": 0.65, "electron_masses_by_direction_mₑ": {"in the ab plane": 0.54, "along c": 1.0}, "electron_density_of_states_mass_mₑ": 0.64, "effective_density_of_conduction_states_at_300_K_per_cm3": 1.3e+19, "conduction_bottom_at": "A", "distance_to_the_next_conduction_band_of_its_spin_eV": 0.53, "hole_mass_mₑ": 1.3, "hole_masses_by_direction_mₑ": {"in the ab plane": 0.91, "along c": 5.5}, "hole_density_of_states_mass_mₑ": 2.1, "effective_density_of_valence_states_at_300_K_per_cm3": 7.5e+19, "valence_top_at": "K", "distance_to_the_next_valence_band_of_its_spin_eV": 1.02}, "structure": {"cell": {"a": 7.15, "c": 8.77}, "sites": [["K", "1a", 0, 0, 0], ["K", "2d", "1/3", "2/3", 0.3334], ["Mn", "2d", "1/3", "2/3", 0.8393], ["Ge", "1b", 0, 0, 0.5], ["Cl", "3e", 0.5, 0, 0], ["Cl", "6i", 0.1701, 0.8299, 0.6725]], "relaxed_in": "r²SCAN+U+rVV10 (U = 1.7 eV on Mn)", "starting_structure": "a calculated one from the Alexandria database"}, "ground_state": {"method": "r²SCAN+U+rVV10", "program": "dft", "energy_above_hull_meV_per_atom": 53, "magnetic_order": "antiferromagnetic"}, "run_times": {"this_property": ["r²SCAN+U+rVV10 single point with band energies, 5 runs (15 atoms, 135 k-points, spin-polarised): from 26 s (bands at 24 k-points) to 2.0 min (bands at 320 k-points) on 16 vCPUs (Intel Xeon), summing to 6.5 min.", "BoltzTraP2, band interpolation and Boltzmann transport (15 atoms, 4 bands, 389 irreducible k-points): 3 s on 4 vCPUs (AMD EPYC).", "Together these used 1.7 vCPU-hours."]}}